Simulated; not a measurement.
{"formula": "Ba2ZnF8", "space_group": "C2/m", "property": "phonon spectrum", "method": {"name": "harmonic phonons by finite displacements in r²SCAN", "program": "Our DFT code for the forces and phonopy 4.13 for the interpolation, with our own scripts for the force constants and sums", "known_error": "In our tests of r²SCAN, 11 of 136 crystals with a measured structure had an imaginary mode, and in 7 crystals whose lowest mode was at 20i to 73i cm⁻¹, VASP's lay within 9 cm⁻¹ of it."}, "notes": ["The force constants are from frozen waves at 6 distinct wavevectors, on a superlattice that is at least 9 Å across.", "The LO–TO splitting is from Born charges and ε∞ found by perturbation theory in our DFT code with PBEsol, on the crystal as relaxed in PBEsol, so the longitudinal modes and the highest frequency are less sure than the rest.", "The optical frequencies at Γ are without the shift of the longitudinal modes.", "The zone's boundary is listed only where a wave doubles the cell.", "The dispersion's lines are in the reciprocal axes of the conventional cell, and run from Γ up to the wave that doubles the primitive cell. A point with * is interpolated, which is least sure for the lowest branches, and can make a real mode imaginary. At ζ = 0 the longitudinal modes have their shift for that direction. On a superlattice under 10 Å across, a low mode with * can be off by half or more, as one was in our test of HfVGe.", "A negative frequency is an imaginary one.", "Wavevectors q are in the reciprocal axes of the conventional cell.", "The remaining notes are on the crystal's structure and ground state.", "Where the moments lie on non-metals, the gap in r²SCAN can be far narrower than a hybrid functional's.", "r²SCAN can choose the wrong magnetic order, or give one to a crystal that really has none."], "caution": "Some of these results are doubtful; see the notes after them.", "values": {"has_imaginary_modes": true, "most_imaginary_frequency_cm-1": -96, "most_imaginary_at": "q = (1, 0, 1/2)", "highest_frequency_cm-1": 560, "optical_frequencies_at_gamma_cm-1": [-95, -20, 70, 94, 94, 98, 103, 107, 116, 122, 185, 185, 191, 193, 204, 207, 214, 215, 219, 227, 234, 263, 268, 279, 313, 363, 460, 483, 510, 554], "highest_longitudinal_frequency_at_gamma_cm-1": 558, "frequencies_at_zone_boundary_cm-1": {"q = (1, 0, 1/2)": [-96, 27, 54, 57, 66, 84, 84, 101, 101, 116, 119, 130, 136, 185, 188, 188, 198, 205, 206, 216, 222, 228, 236, 242, 264, 265, 266, 311, 385, 445, 477, 520, 543], "q = (1, 0, 0)": [-94, -20, 51, 55, 56, 61, 64, 77, 94, 103, 114, 120, 131, 183, 184, 189, 195, 196, 197, 217, 222, 225, 230, 263, 269, 278, 281, 312, 362, 460, 483, 511, 560], "q = (0, 0, 1/2)": [-94, -15, 62, 72, 77, 78, 84, 85, 98, 116, 128, 130, 139, 180, 186, 190, 194, 199, 209, 224, 225, 226, 243, 247, 259, 260, 266, 311, 391, 445, 477, 515, 545], "q = (1/2, 1/2, 0)": [-55, 14, 64, 64, 76, 78, 88, 90, 110, 117, 130, 131, 138, 146, 182, 191, 195, 206, 210, 214, 219, 231, 232, 251, 280, 280, 291, 316, 363, 462, 481, 511, 550], "q = (1/2, 1/2, 1/2)": [-19, 25, 67, 80, 86, 92, 97, 101, 112, 128, 134, 142, 143, 153, 183, 186, 187, 195, 203, 214, 230, 239, 251, 256, 265, 276, 284, 288, 379, 448, 476, 515, 542]}, "dispersion_cm-1": {"(ζ, 0, 0)": {"ζ = 0": [-94, -17, 0, 0, 0, 70, 94, 94, 99, 103, 116, 122, 123, 185, 185, 191, 193, 205, 207, 215, 218, 219, 227, 263, 268, 272, 279, 313, 363, 460, 483, 510, 558], "ζ = 1/2*": [-94, -18, 29, 30, 34, 72, 80, 86, 101, 104, 112, 121, 128, 184, 185, 193, 193, 196, 203, 215, 220, 226, 227, 263, 268, 276, 280, 313, 363, 460, 483, 511, 559], "ζ = 1": [-94, -20, 51, 55, 56, 61, 64, 77, 94, 103, 114, 120, 131, 183, 184, 189, 195, 196, 197, 217, 222, 225, 230, 263, 269, 278, 281, 312, 362, 460, 483, 511, 560]}, "(0, ζ, 0)": {"ζ = 0": [-94, -20, 0, 0, 0, 70, 94, 94, 98, 103, 107, 116, 157, 185, 191, 193, 204, 207, 214, 215, 217, 227, 234, 263, 267, 268, 279, 332, 363, 460, 483, 510, 554], "ζ = 1/2*": [-55, 13, 58, 69, 74, 84, 84, 91, 114, 118, 125, 131, 141, 145, 184, 188, 197, 205, 212, 213, 218, 231, 234, 251, 276, 281, 292, 317, 363, 462, 481, 511, 550], "ζ = 1": [-94, -20, 51, 55, 56, 61, 64, 77, 94, 103, 114, 120, 131, 183, 184, 189, 195, 196, 197, 217, 222, 225, 230, 263, 269, 278, 281, 312, 362, 460, 483, 511, 560]}, "(0, 0, ζ)": {"ζ = 0": [-94, -13, 0, 0, 0, 70, 94, 94, 103, 106, 111, 116, 122, 185, 185, 191, 201, 207, 211, 215, 219, 227, 227, 237, 263, 268, 279, 313, 363, 460, 483, 513, 555], "ζ = 1/4*": [-94, 24, 38, 44, 68, 83, 84, 90, 93, 100, 120, 125, 133, 184, 184, 191, 192, 208, 215, 221, 222, 226, 233, 237, 263, 265, 271, 311, 378, 452, 480, 516, 549], "ζ = 1/2": [-94, -15, 62, 72, 77, 78, 84, 85, 98, 116, 128, 130, 139, 180, 186, 190, 194, 199, 209, 224, 225, 226, 243, 247, 259, 260, 266, 311, 391, 445, 477, 515, 545]}}, "density_of_states": {"bin_width_cm-1": 40, "percent_of_modes": [4, 8, 15, 10, 12, 15, 13, 4, 0, 3, 0, 5, 4, 3], "percent_imaginary": 3.2}, "mean_frequency_cm-1": null, "zero_point_energy_meV_per_atom": null, "vibrational_entropy_J_per_K_mol_atoms": null, "isochoric_heat_capacity_J_per_K_mol_atoms": null}, "structure": {"cell": {"a": 14.852, "b": 4.562, "c": 5.09, "beta": 110.14}, "sites": [["Ba", "4i", 0.3334, 0, 0.3263], ["Zn", "2a", 0, 0, 0], ["F", "4i", 0.0803, 0, 0.3698], ["F", "4i", 0.1126, 0, 0.9168], ["F", "4i", 0.2698, 0, 0.757], ["F", "4i", 0.4979, 0, 0.1854]], "relaxed_in": "r²SCAN", "starting_structure": "a calculated one from the Alexandria database"}, "ground_state": {"method": "r²SCAN", "program": "our DFT code", "energy_above_hull_meV_per_atom": 60, "magnetic_order": "antiferromagnetic"}, "notes_on_the_results": {"notes": ["There are imaginary modes at 6 of the 6 wavevectors that were calculated. The lowest calculated mode is 96i cm⁻¹ at q = (1, 0, 1/2). It has 96% of its kinetic energy on F, and moves the atoms mostly along b. F moves furthest. So the crystal would distort at 0 K, unless zero-point motion prevents it. Heat can make such a structure stable, which harmonic phonons can't show.", "The sums over the modes don't count as values, since they need every mode to be real. With every imaginary mode, which is 3.2% of all, taken as a real one of the same size, the sums over the zone give a mean frequency of 211 cm⁻¹, a zero-point energy of 39.2 meV per atom, and at 298 K an entropy of 31.6 and a heat capacity of 22.4 J/(K·mol of atoms). The lowest gap in the spectrum runs from 332 to 362 cm⁻¹.", "The forces are those of its calculated antiferromagnetic order at 0 K."]}, "run_times": {"this_property": ["Our DFT code, r²SCAN single point, 99 runs (spin-polarised): from 27 s (22 atoms, 192 k-points) to 4.7 min (44 atoms, 96 k-points) on 16 vCPUs, summing to 3.0 h.", "Our DFT code, PBEsol single point (22 atoms, 30 k-points, spin-polarised): 30 s on 4 vCPUs (Intel Xeon).", "Our DFT code, PBEsol single point, 2 runs (22 atoms, spin-polarised): 9 s (160 k-points) and 15 s (120 k-points) on 16 vCPUs.", "Our DFT code, PBEsol relaxation (22 atoms, 81 k-points, spin-polarised, 7 steps): 9 s on 16 vCPUs (AMD EPYC).", "Our DFT code, PBEsol single point with band energies, 3 runs (22 atoms, 120 k-points, spin-polarised): from 17 s (bands at 21 k-points) to 48 s (bands at 138 k-points) on 16 vCPUs (Intel Xeon), summing to 87 s.", "Our DFT code, PBEsol DFPT permittivity and Born charges with their ground state (22 atoms, 120 k-points, further k-points of its own for the field's response, spin-polarised): 78 s on 16 vCPUs (Intel Xeon).", "phonopy, phonon spectrum and thermal properties from given force constants (11 atoms): 4 s on 4 vCPUs (AMD EPYC).", "phonopy, phonon density of states from given force constants (11 atoms): 2 s on 4 vCPUs (AMD EPYC).", "phonopy, phonon dispersion from given force constants (11 atoms): 1 s on 4 vCPUs (AMD EPYC).", "Together these used 49 vCPU-hours."]}}